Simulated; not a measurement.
{"formula": "MgMn6P4", "space_group": "P-6m2", "property": "magnetic ground state among collinear orders", "method": {"name": "r²SCAN", "program": "dft", "known_error": "On metals of V to Ni other than oxides and halides in our tests, it told rightly whether a magnet has a net moment or is an antiferromagnet in 82 of 96, made strong magnets' net moments 14% too large on average, and gave moments to 13 of 22 that have no magnetic order. Its competing phases and elements may have used any of our builds. Put on one zero, their energies agreed within 0.13 meV per atom in nine of ten, but about one magnetic run in fifty ended in another state."}, "notes": ["The moments are spins alone, and a site's is that within a sphere whose radius is about 0.4 of its atom's shortest bond.", "A label such as Mn1 counts that element's sites, in the structure's order.", "Plain r²SCAN's moments in the antiferromagnetic metals that we tested were about right where the measured ones are large, but 1 to 2 μB too high where those are about 2 μB or less. Plain r²SCAN also gives moments, small or large, to many metals that have no magnetic order."], "caution": "Some of these results are doubtful; see the notes after them.", "values": {"magnetic_order": "antiferromagnetic", "kind_of_order_is_decided_in_this_method": true, "net_moment_μB_per_formula_unit": 0.0, "site_moments_μB": {"Mn1": [2.78, -2.78, 2.72, -2.72], "Mn2": [2.52, -2.52, 2.35, -2.35], "P1": [0.15, -0.15], "P2": [0.14, -0.14, 0.0]}, "list_of_orders": [{"order": "the ground state's order (spins opposed in none of the Mn1–Mn2 pairs at 2.70 Å, none of the Mn2–Mn2 pairs at 2.74 Å and 2/3 of the Mn1–Mn1 pairs at 2.79 Å)", "energy_meV_per_magnetic_atom": -27}, {"order": "parallel spins", "energy_meV_per_magnetic_atom": 0}, {"order": "spins opposed in 1/3 of the Mn1–Mn2 pairs at 2.70 Å, 2/3 of the Mn2–Mn2 pairs at 2.74 Å and 2/3 of the Mn1–Mn1 pairs at 2.79 Å", "energy_meV_per_magnetic_atom": 17.7}, {"order": "spins opposed in all of the Mn1–Mn2 pairs at 2.70 Å, none of the Mn2–Mn2 pairs at 2.74 Å and none of the Mn1–Mn1 pairs at 2.79 Å", "energy_meV_per_magnetic_atom": 87}]}, "structure": {"cell": {"a": 6.961, "c": 3.364}, "sites": [["Mg", "1a", 0, 0, 0], ["Mn", "3j", 0.5335, 0.4665, 0], ["Mn", "3k", 0.2015, 0.7985, 0.5], ["P", "1c", "1/3", "2/3", 0], ["P", "3k", 0.8206, 0.1794, 0.5]], "relaxed_in": "r²SCAN", "starting_structure": "a calculated one, made by putting other elements into a structure from the Materials Project or the Crystallography Open Database and relaxing it with the learned potential PET-OMat"}, "ground_state": {"method": "r²SCAN", "program": "dft", "energy_above_hull_meV_per_atom": 25}, "notes_on_the_results": {"notes": ["By their coarse meshes of k-points, the list's energies can be several meV off.", "Spins are parallel out to 2.75 Å, and opposed in 2/3 of the Mn1–Mn1 pairs at 2.78 Å and in none at 3.36 Å. The spins form (100) layers 1.6 to 2.2 Å apart, three up and three down.", "This is the lowest state found from 21 collinear starts. The list's distances and energies, per Mn, are from rougher runs with fewer k-points, on the structure relaxed from parallel spins. With the two compared states relaxed and with the full k-points, this state lies 29 meV per Mn below parallel spins. The list leaves out further states, from +21 up.", "By our own fit to the orders' energies, the couplings compete. So a non-collinear order, which this search leaves out, may be lower.", "In its magnetic order, a distortion shifts atoms by up to 0.03 Å, which is averaged out in the structure that is given."]}}